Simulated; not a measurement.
{"formula": "NaNO2", "space_group": "Imm2", "property": "the elastic constants, and the bulk, shear and Young's moduli", "method": {"name": "small strains, starting from the crystal as relaxed in BLYP", "program": "our DFT code", "run_in": "BLYP", "as_run": ["Our DFT code strained the relaxed crystal, in BLYP."], "by_quantity": ["bulk modulus: BLYP, Hill's mean"], "in_general": "The cell is strained slightly along each independent direction, its atoms are relaxed, and the elastic constants are read from the stresses, in the ground state's own method and magnetic order. The moduli are Hill's means for a dense polycrystal at 0 K. They say how a perfect crystal gives at first, and nothing of when it yields or breaks. Our DFT code, VASP or ABINIT gives the forces and stresses, and our own scripts fit the constants to them. Outside our DFT code they also relax the atoms, and they correct VASP's stress for its cutoff."}, "notes": ["Our DFT code strained the relaxed crystal, in BLYP."], "values": {"bulk_modulus_in_GPa": 23, "shear_modulus_in_GPa": 11, "Young's_modulus_in_GPa": 29}, "structure": {"cell": {"a": 3.698, "b": 5.491, "c": 5.654}, "sites": [["Na", "2a", 0, 0, 0], ["N", "2a", 0, 0, 0.4611], ["O", "4d", 0, 0.1948, 0.5829]], "relaxed_in": "BLYP", "starting_structure": "a measured one from the Crystallography Open Database"}, "notes_on_the_results": {"notes": ["Elastic constants in GPa (atoms relaxed under strains of about 1%, x along a and y in the plane of a and b): C₁₁ = 27.7, C₁₂ = 13.7, C₁₃ = 12.1, C₂₂ = 57.2, C₂₃ = 13.7, C₃₃ = 52.6, C₄₄ = 10.9, C₅₅ = 6.4, C₆₆ = 10.3.", "A polycrystal, by Hill's mean: bulk modulus 22.8 GPa, shear modulus 11.2 GPa, Young's modulus 28.8 GPa, Poisson's ratio 0.29."]}, "run_times": {"this_calculation": ["Our DFT code, BLYP relaxation in a fixed cell for the elastic constants, 6 runs (4 atoms, 320 k-points): from 7 s (5 steps) to 16 s (6 steps) on 4 vCPUs (AMD EPYC), summing to 61 s."]}}